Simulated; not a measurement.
{"material": "amorphous Ge₂₁P₆Se₆₅S₈", "nominal_atomic_percent": {"Ge": 21.0, "P": 6.0, "S": 8.0, "Se": 65.0}, "how_its_cells_were_made": "A learned potential (a NEP) cooled 6 melts of about 100 atoms (starting temperature 1200 K) at 0.7 K/ps, under 0.3 GPa, and another, PET-MAD, annealed them. VASP, in r²SCAN+rVV10 without spin, then relaxed each glass's atoms and volume at 0 K. The melts were cooled under a load, which was chosen to bring six trial glasses near their measured densities. So fast a quench leaves more disorder than a real glass has, and the composition may really crystallise or unmix.", "cell": "Number 6 of 6. One cell's values scatter about the glass's.", "atoms_in_the_cell": {"Ge": 21, "P": 6, "S": 8, "Se": 65}, "structure": {"method": "A learned potential's quench, last relaxed in r²SCAN+rVV10 by our DFT code.", "cubic_cell_side_angstrom": 14.376, "positions_angstrom": {"Ge": [[0.33, 10.01, 11.36], [4.04, 12.59, 3.49], [4.99, 4.23, 4.83], [7.43, 13.34, 3.41], [11.43, 9.35, 4.19], [1.85, 3.27, 10.94], [12.58, 7.27, 1.68], [1.4, 4.0, 3.6], [13.59, 3.47, 12.23], [3.48, 10.01, 13.77], [12.62, 0.76, 7.92], [0.02, 9.26, 7.74], [0.11, 7.62, 4.65], [8.22, 8.92, 9.57], [6.99, 2.79, 7.28], [5.58, 7.95, 0.5], [10.78, 3.19, 9.62], [13.52, 3.84, 1.62], [8.56, 8.16, 6.18], [12.86, 12.07, 6.13], [7.31, 6.3, 3.12]], "P": [[11.51, 8.42, 12.84], [13.73, 12.61, 13.87], [8.81, 13.27, 0.27], [5.31, 11.72, 6.09], [7.1, 0.98, 12.39], [7.94, 14.11, 9.46]], "S": [[12.35, 7.65, 5.36], [0.28, 1.7, 11.36], [3.36, 12.25, 13.66], [5.17, 6.21, 3.79], [7.35, 8.16, 1.88], [13.69, 11.01, 0.56], [9.59, 7.84, 8.17], [10.32, 12.67, 13.33]], "Se": [[0.33, 14.06, 8.37], [0.67, 12.95, 6.32], [3.63, 8.86, 1.48], [12.76, 8.7, 10.92], [5.46, 14.07, 2.27], [1.62, 6.49, 9.13], [4.95, 10.51, 4.16], [12.71, 11.31, 3.9], [13.98, 2.37, 3.44], [8.09, 7.79, 11.69], [0.28, 8.16, 2.39], [9.24, 12.36, 8.65], [5.35, 5.72, 14.07], [3.37, 2.72, 3.95], [4.69, 2.69, 7.88], [9.24, 0.43, 3.54], [7.05, 13.19, 13.27], [14.19, 12.36, 11.66], [9.14, 1.74, 12.81], [7.64, 5.29, 14.13], [10.87, 3.79, 7.31], [13.01, 6.96, 13.75], [9.43, 10.13, 5.18], [9.08, 10.93, 10.51], [0.87, 13.97, 2.37], [8.45, 0.94, 7.58], [7.37, 12.6, 5.65], [10.83, 8.8, 1.96], [0.75, 0.01, 0.07], [1.61, 8.82, 12.96], [4.54, 4.88, 7.05], [12.26, 3.08, 14.14], [2.02, 11.9, 2.5], [7.89, 4.34, 1.89], [13.83, 7.0, 8.21], [3.92, 13.5, 5.68], [6.95, 2.88, 4.86], [1.21, 5.61, 5.34], [5.68, 9.46, 13.01], [11.36, 0.91, 9.96], [6.23, 8.15, 6.58], [8.55, 3.68, 10.32], [11.4, 13.92, 6.27], [9.15, 1.01, 1.12], [5.89, 2.14, 13.98], [8.49, 11.74, 1.84], [3.85, 1.31, 13.22], [6.2, 9.54, 8.5], [13.07, 2.95, 7.15], [11.99, 14.04, 13.9], [3.19, 12.3, 11.46], [1.09, 4.9, 12.49], [1.69, 4.2, 8.74], [5.74, 13.64, 8.88], [5.36, 11.96, 10.51], [8.97, 6.25, 4.83], [12.38, 10.51, 7.86], [1.32, 9.36, 5.76], [12.05, 5.27, 2.8], [1.33, 4.68, 1.31], [1.6, 10.05, 9.33], [10.22, 6.8, 11.78], [7.95, 4.74, 8.29], [12.39, 4.65, 10.59], [3.96, 2.25, 11.04]]}}, "density": {"method": "The volume that VASP's r²SCAN+rVV10 gave after the learned potential's quench.", "known_error": "It was about 4% under the measured density in 32 chalcogenide glasses and films.", "g_per_cm3": 3.97}, "thermal_conductivity": {"method": "Calculated by the harmonic theory of Allen and Feldman, in r²SCAN+rVV10 without spin, by our plane-wave PAW DFT code. That relaxed the cell's atoms again at its volume, to 0.003 eV/Å, and found its force constants by perturbation theory, at 300 eV and Γ. They were interpolated to 4×4×4 wavevectors, with the long-ranged forces of the Born charges. A mode's diffusivity sums its couplings to the others by the heat flux, and we gave that sum's delta function a Gaussian's standard deviation of 0.42 meV, which is four spacings of the lower half of the modes. The modes have Bose–Einstein statistics, and the structure is frozen at every temperature. Anharmonicity, the long free paths of sound waves, any electrons' heat and a film's interfaces are left out.", "known_error": "It usually reads low, and it failed its check on changes. For about 35 chalcogenide glasses and films at room temperature, it gave a median of about 0.75 of the measured value, and 0.6 to 1.15 for eight in ten. Most bulk selenides read about 0.7, as did Ge₂Sb₂Te₅, the best-measured film, while one laboratory's films and two Te-rich glasses mostly read high. It followed the changes among bulk Ge–Ga–Se glasses, but among like tellurides it did worse than assuming none. Other temperatures are unchecked, and many such glasses soften or crystallise below 600 K.", "at_300_k_w_per_m_k": 0.151, "along_x_y_and_z_at_300_k_w_per_m_k": [0.162, 0.127, 0.165], "by_temperature_w_per_m_k": {"100 K": 0.136, "150 K": 0.144, "200 K": 0.148, "250 K": 0.15, "300 K": 0.151, "400 K": 0.153, "500 K": 0.153, "600 K": 0.153}}, "dielectric_response": {"method": "Perturbation theory in r²SCAN+rVV10 by our DFT code, on one shifted k-point, with the ions' part from the harmonic modes at Γ. One soft mode can dominate that part in a cell.", "known_error": "These weren't checked against measurements, and defect levels in a quenched cell's gap can inflate them. In 99 chalcogenide cells the electronic constant was a median 6% above that of a method in VASP, and the static one 9%.", "electronic_dielectric_constant": 6.37, "static_dielectric_constant": 8.62, "mean_born_charges_e": {"Ge": 2.43, "P": 1.6, "S": -1.33, "Se": -0.77}}, "run_times": ["r²SCAN+rVV10 relaxation, perturbation theory with a field and Allen–Feldman sums in our DFT code (100 atoms): 979 s on 16 vCPUs (AMD EPYC)."]}